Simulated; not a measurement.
{"formula": "BaSrTi2O6", "space_group": "P4/mmm", "property": "vacancy", "of": {"defect": "O vacancy", "site": ["O", "1d", 0.5, 0.5, 0.5], "charge": 0}, "method": {"name": "r²SCAN supercell, relaxed in a fixed cell", "program": "dft", "known_error": "In 25 pure metals the vacancy's energy was 0.3 eV from the measured one on average and up to 1.1 eV off, and O's in twelve oxides 0.8 eV and up to 1.9; no alloy or metallic compound was checked, and of magnetic compounds only two oxides, whose O vacancies were 0.3 and 0.9 eV too high."}, "notes": ["It is in a supercell of 80 atoms that repeats every 11.2 Å.", "In the compound the chemical potential of O is at most its element's, and wherever it is lower, the vacancy costs less by as much.", "This functional tends to spread electrons that may really be localised, with a distortion and a deep level, and no starting structure was made to localise one.", "Only the neutral defect was calculated, though in a crystal with a gap a charged one may cost less.", "An element's sites are numbered in the order in which the structure lists them.", "The remaining notes are on the crystal's structure and ground state.", "The gap in r²SCAN is typically 20 to 30% too narrow, by our tests."], "caution": "Some of these results are doubtful; see the notes after them.", "values": {"formation_energy_with_its_atom_put_in_its_element_eV": 4.74, "the_same_with_no_atom_moved_eV": 6.31, "element_as": "O₂ molecules", "change_of_net_moment_muB": 0.0}, "structure": {"cell": {"a": 3.951, "c": 7.899}, "sites": [["Ba", "1a", 0, 0, 0], ["Sr", "1b", 0, 0, 0.5], ["Ti", "2h", 0.5, 0.5, 0.2551], ["O", "1c", 0.5, 0.5, 0], ["O", "1d", 0.5, 0.5, 0.5], ["O", "4i", 0, 0.5, 0.2583]], "relaxed_in": "r²SCAN", "starting_structure": "a calculated one from the Alexandria database"}, "ground_state": {"method": "r²SCAN", "program": "dft", "energy_above_hull_meV_per_atom": 5, "magnetic_order": "none"}, "notes_on_the_results": {"notes": ["Of the sites that DFT relaxed, the cheapest is O2.", "Relaxing moves the nearest atoms: 2 Ti by 0.18 Å outwards on average.", "The crystal's gap in r²SCAN is 2.21 eV, and the vacancy leaves 2.0 electrons in the conduction band or near it. Electrons or holes crowd the band of so small a cell, and an estimate of that, 0.22 eV, has been taken off the energy. Even so, the vacancy's energy can lie 0.5 eV from a lone one's.", "A learned potential (PET-OMat) gave DFT its first guesses. It finds the crystal itself ready to distort, which may be its own error, so it didn't look for other minima, and one may be lower. Also relaxed: O3, 0.22 eV higher (its largest move is O's 0.24 Å and its highest filled level lies about 2.3 eV above the valence band); O1, 0.50 eV higher (its largest move is Ti's 0.23 Å and its highest filled level lies about 2.3 eV above the valence band)."]}, "run_times": {"this_property": ["The learned potential PET-OMat, relaxations of a supercell with a vacancy (79 atoms, 3 defect positions): 47 s on 16 vCPUs (Intel Xeon).", "r²SCAN relaxation in a fixed cell, 4 runs (2×2×2 k-mesh): from 25 s (79 atoms, 6 steps) to 33 s (80 atoms, 6 steps) on 16 vCPUs (AMD EPYC), summing to 2.0 min.", "r²SCAN single point, 7 runs (79 atoms): from 23 s to 46 s (both of those: 2×2×2 k-mesh, spin-polarised) on 16 vCPUs (AMD EPYC), summing to 3.9 min.", "r²SCAN single point, 5 runs: from 5 s (10 atoms, 64 k-points) to 62 s (79 atoms, 2×2×2 k-mesh) on 4 vCPUs (AMD EPYC), summing to 3.0 min.", "Together these used 2.0 vCPU-hours.", "Its runs, timed or not, include those on the perfect crystal, but not any shared ones behind its element's energy."]}}